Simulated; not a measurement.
{"material": "Pm-3n Nb₃Te(100) on I4₁/amd YSi₂(001)", "family": "joints between two conductors", "design": {"substrate": "YSi2", "film": "Nb3Te", "fit": 1}, "method": "One abrupt interface between two stoichiometric slabs in vacuum, at 0 K, with the film strained to the substrate. Indices are on the axes of each space group's standard setting. Each crystal was relaxed beforehand in r²SCAN+rVV10 in VASP. The learned potential PET-MAD ranked its faces and endings, and with D3 chose the arrangement, and but for magnetic metals and some other magnets set the film's thinning and inner displacements and each slab's far face, which DFT holds as they are. r²SCAN+rVV10 in our DFT code (PAW, 480 eV, dipole correction) relaxed up to 6 Å on each side of the interface, and the same atoms of each slab alone, for up to three pairs of endings. The values are those of the pair with the highest work of separation less the cost of its two cuts, which is the potential's less what the bare slabs gain in DFT.", "check_against_measurements": {"summary": "The works were compared with published values for 30 pairs. The 6 pairs of solid elements, whose values rest on estimated surface energies, were 0.27 J/m² off (root mean square), but the 24 of a metal on a carbide, nitride or boride, mostly measured as liquid drops and then raised by 28% (the median by which the solid metals' calculated surface energies exceed their liquids' measured surface tensions), were 1.3 J/m² too high on average, and their differences hardly beat predicting none (1.15 against 1.26 J/m²). The work functions of 41 faces, nearly all of elements, were 0.31 eV off, and 0.11 eV too low on average. Works between other compounds, and the distance, are unchecked. About a fifth of the library was added after this comparison: most of its magnets, ordered alloys and semimetals, every crystal of over 24 atoms, and those with Pr, Nd or a noble gas.", "properties": {"work of separation": {"bar": "missed, with an error in a change of 1.18 J/m², against a bar of 0.45 and 1.44 for predicting no change", "least_change_taken_as_resolved": "1.45 J/m²"}, "contact potential": {"bar": "missed, with an error in a change of 0.41 eV, against a bar of 0.30 and 0.82 for predicting no change", "least_change_taken_as_resolved": "0.45 eV"}}}, "warnings": ["Nothing tests how far the two crystals would react in time, or whether this interface could be grown. Other faces, endings or oxygen contents can give very different values."], "caution": "Some of these results are doubtful; see the notes after them.", "substrate": {"formula": "YSi2", "space_group": "I4_1/amd", "lattice_lengths_A": [3.953, 3.953, 14.593], "face": "(001)", "cells_in_the_ending": 1, "outer_planes_before_relaxing": "Si, Y at 1.2 Å, Si at 2.4 Å", "on_the_relaxed_bare_face": "each element's outermost atom lies at a depth of 0.0 Å for Si and 1.1 Å for Y", "bare_work_function_eV": 4.5}, "film": {"formula": "Nb3Te", "space_group": "Pm-3n", "lattice_lengths_A": [5.254, 5.254, 5.254], "face": "(100)", "cells_in_the_ending": 1, "outer_planes_before_relaxing": "Nb, Nb₂Te at 1.3 Å, Nb at 2.6 Å", "on_the_relaxed_bare_face": "each element's outermost atom lies at a depth of 0.0 Å for Nb and 1.0 Å for Te", "note": "The lattice lengths are the unstrained crystal's, and the bare levels the strained film's.", "bare_work_function_eV": 3.78}, "fit": "5 cells of Nb₃Te(100) on 9 of YSi₂(001), with [02-1] along [010], in 140.6 Å² and 208 atoms; the film is strained by +0.9% and +0.9% in the plane and −0.3% along its normal", "values": {"work_of_separation_J_per_m2": 3.16, "shortest_distance_across_A": 2.46, "contact_potential_eV": -0.72}, "standard_errors": {}, "definitions": {"work_of_separation_J_per_m2": "The energy to part the interface into two relaxed slabs, with the film still strained.", "shortest_distance_across_A": "The shortest distance between an atom of the substrate and one of the film.", "contact_potential_eV": "The film's work function less the substrate's, on the bare faces that join."}, "search": ["the learned potential PET-MAD, with D3's dispersion, relaxed 32 placings of 2 pairs of endings, and has a work of separation of 3.19 J/m² for this one", "YSi₂ ends, before relaxing and in one cell of its face, in Si, Y at 1.2 Å, Si at 2.4 Å", "Nb₃Te ends, before relaxing and in one cell of its face, in Nb, Nb₂Te at 1.3 Å, Nb at 2.6 Å"], "other_endings": ["in the same DFT with Nb₃Te ending in Nb₂Te, Nb at 1.3 Å, Nb₂Te at 2.6 Å, which ranks 0.85 J/m² behind: contact potential −0.63 eV and work of separation 2.31 J/m², with a bare work function of 3.87 eV for Nb₃Te and Nb–Si nearest across (its joined cell's furthest atom, of Si, moved 2.05 Å; less sure, for a rearranged joined cell)"], "bonding": "shortest distance across 2.46 Å (Nb–Si, the film's atom first); contacts within 1.17 times their covalent radii and 0.7 Å of both atoms' shortest: Nb–Si 19.2 per nm² at 2.46–3.16 Å, Te–Si 0.7 per nm² at 2.85 Å, Nb–Y 2.1 per nm² at 3.20–3.22 Å", "structure": {"cell_A": [[11.858, 0.0, 0.0], [0.0, 11.858, 0.0], [0.0, 0.0, 40.32]], "symbols": "Si Y Si Si Y Si Si Y Si Si Y Si Si Y Si Si Y Si Si Y Si Si Y Si Si Y Si Si Y Si Si Y Si Si Y Si Si Y Si Si Y Si Si Y Si Si Y Si Si Y Si Si Y Si Si Y Si Si Y Si Si Y Si Si Y Si Si Y Si Si Y Si Si Y Si Si Y Si Si Y Si Si Y Si Si Y Si Si Y Si Si Y Si Si Y Si Si Y Si Si Y Si Si Y Si Si Y Si Nb Nb Te Nb Nb Nb Te Nb Nb Nb Te Nb Nb Nb Te Nb Nb Nb Te Nb Nb Nb Te Nb Nb Nb Te Nb Nb Nb Te Nb Nb Nb Te Nb Nb Nb Te Nb Nb Nb Te Nb Nb Nb Te Nb Nb Nb Te Nb Nb Nb Te Nb Nb Nb Te Nb Nb Nb Te Nb Nb Nb Te Nb Nb Nb Te Nb Nb Nb Te Nb Nb Nb Te Nb Nb Nb Te Nb Nb Nb Te Nb Nb Nb Te Nb Nb Nb Te Nb Nb Nb Te Nb", "substrate_atoms": 108, "positions_from_the_learned_potential_A": [[1.98, 11.85, 6.95], [0.0, 1.97, 8.05], [1.98, 11.85, 9.24], [1.98, 1.97, 10.49], [11.86, 11.86, 11.68], [1.98, 1.98, 12.8], [0.0, 1.98, 14.05], [1.94, 0.01, 15.1], [11.81, 1.9, 16.39], [11.78, 11.82, 17.78], [2.01, 1.9, 18.4], [2.46, 3.81, 20.55], [1.98, 3.95, 6.95], [0.0, 5.93, 8.05], [1.98, 3.95, 9.24], [1.98, 5.93, 10.49], [11.86, 3.95, 11.68], [1.98, 5.93, 12.8], [0.0, 5.93, 14.05], [1.98, 3.93, 15.19], [11.79, 5.98, 16.37], [11.79, 3.96, 17.54], [1.96, 5.94, 18.46], [3.85, 7.82, 19.62], [1.98, 7.9, 6.95], [0.0, 9.88, 8.05], [1.98, 7.9, 9.24], [1.98, 9.88, 10.49], [11.86, 7.9, 11.68], [1.98, 9.88, 12.8], [0.0, 9.88, 14.05], [1.95, 7.92, 15.12], [0.02, 9.88, 16.4], [11.82, 7.91, 17.76], [1.88, 9.89, 18.85], [4.18, 9.95, 20.67], [5.93, 11.85, 6.95], [3.96, 1.97, 8.05], [5.93, 11.85, 9.24], [5.93, 1.97, 10.49], [3.95, 11.86, 11.68], [5.93, 1.98, 12.8], [3.95, 1.98, 14.05], [5.99, 0.01, 15.14], [4.03, 1.89, 16.37], [4.03, 0.03, 19.44], [5.96, 1.95, 18.7], [7.29, 5.81, 20.67], [5.93, 3.95, 6.95], [3.96, 5.93, 8.05], [5.93, 3.95, 9.24], [5.93, 5.93, 10.49], [3.95, 3.95, 11.68], [5.93, 5.93, 12.8], [3.95, 5.93, 14.05], [5.93, 3.96, 15.14], [3.9, 5.96, 16.32], [3.96, 3.93, 17.62], [5.76, 6.05, 18.41], [7.87, 7.98, 19.79], [5.93, 7.9, 6.95], [3.96, 9.88, 8.05], [5.93, 7.9, 9.24], [5.93, 9.88, 10.49], [3.95, 7.9, 11.68], [5.93, 9.88, 12.8], [3.95, 9.88, 14.05], [5.93, 7.9, 15.09], [3.93, 11.42, 17.15], [3.91, 8.24, 17.27], [6.01, 9.88, 18.53], [8.22, 11.63, 20.19], [9.88, 11.85, 6.95], [7.91, 1.97, 8.05], [9.88, 11.85, 9.24], [9.89, 1.97, 10.49], [7.91, 11.86, 11.68], [9.88, 1.98, 12.8], [7.91, 1.98, 14.05], [9.85, 0.01, 15.23], [7.96, 2.23, 16.53], [7.93, 0.08, 17.68], [9.93, 1.98, 18.85], [0.09, 3.91, 19.94], [9.88, 3.95, 6.95], [7.91, 5.93, 8.05], [9.88, 3.95, 9.24], [9.89, 5.93, 10.49], [7.91, 3.95, 11.68], [9.88, 5.93, 12.8], [7.91, 5.93, 14.05], [9.9, 3.94, 15.1], [8.01, 5.26, 16.82], [7.83, 4.06, 19.0], [9.96, 6.0, 19.14], [11.66, 8.29, 20.45], [9.88, 7.9, 6.95], [7.91, 9.88, 8.05], [9.88, 7.9, 9.24], [9.89, 9.88, 10.49], [7.91, 7.9, 11.68], [9.88, 9.88, 12.8], [7.91, 9.88, 14.05], [9.87, 7.89, 15.17], [7.89, 9.87, 16.36], [7.92, 7.68, 17.4], [9.8, 9.8, 18.52], [0.32, 1.51, 20.69], [3.42, 10.04, 32.99], [0.94, 8.8, 32.99], [3.36, 7.05, 33.37], [5.74, 8.23, 32.01], [2.77, 8.23, 30.63], [3.96, 5.87, 30.63], [4.55, 10.61, 30.5], [5.74, 8.24, 29.33], [3.37, 10.01, 27.98], [1.0, 8.83, 27.98], [3.37, 7.05, 27.98], [5.75, 8.24, 26.68], [2.78, 8.22, 25.39], [3.97, 5.87, 25.39], [4.59, 10.63, 25.41], [5.75, 8.22, 24.09], [3.37, 9.95, 23.0], [0.99, 8.77, 22.79], [3.39, 7.0, 22.75], [5.81, 7.98, 21.38], [5.79, 5.3, 32.99], [3.31, 4.06, 32.99], [5.74, 2.3, 33.37], [8.11, 3.49, 32.01], [5.15, 3.49, 30.63], [6.33, 1.12, 30.63], [6.92, 5.87, 30.5], [8.11, 3.49, 29.33], [5.74, 5.27, 27.98], [3.37, 4.09, 27.98], [5.74, 2.31, 27.98], [8.11, 3.48, 26.68], [5.15, 3.47, 25.35], [6.33, 1.13, 25.31], [6.92, 5.85, 25.42], [8.08, 3.47, 24.07], [5.81, 5.27, 22.82], [3.36, 4.09, 22.9], [5.67, 2.29, 22.56], [8.1, 3.47, 21.47], [10.54, 7.67, 32.99], [8.06, 6.43, 32.99], [10.48, 4.68, 33.37], [0.99, 5.86, 32.01], [9.89, 5.86, 30.63], [11.07, 3.5, 30.63], [11.67, 8.24, 30.5], [1.0, 5.87, 29.33], [10.48, 7.64, 27.98], [8.11, 6.46, 27.98], [10.48, 4.68, 27.98], [0.99, 5.87, 26.69], [9.9, 5.86, 25.38], [11.06, 3.49, 25.38], [11.67, 8.25, 25.39], [0.97, 5.88, 24.07], [10.53, 7.67, 22.79], [8.17, 6.46, 22.94], [10.45, 4.7, 22.73], [0.99, 5.93, 21.43], [1.05, 2.93, 32.99], [10.43, 1.69, 32.99], [0.99, 11.79, 33.37], [3.37, 1.12, 32.01], [0.4, 1.12, 30.63], [1.59, 10.61, 30.63], [2.18, 3.49, 30.5], [3.37, 1.12, 29.33], [0.99, 2.9, 27.98], [10.48, 1.72, 27.98], [1.0, 11.79, 27.98], [3.37, 1.12, 26.67], [0.4, 1.12, 25.36], [1.59, 10.6, 25.43], [2.17, 3.49, 25.41], [3.38, 1.12, 24.04], [0.97, 2.95, 22.86], [10.46, 1.72, 22.74], [1.07, 11.66, 22.83], [3.0, 1.37, 21.38], [8.16, 0.56, 32.99], [5.69, 11.17, 32.99], [8.11, 9.42, 33.37], [10.48, 10.61, 32.01], [7.52, 10.61, 30.63], [8.7, 8.24, 30.63], [9.29, 1.12, 30.5], [10.48, 10.61, 29.33], [8.11, 0.53, 27.98], [5.74, 11.2, 27.98], [8.11, 9.42, 27.98], [10.48, 10.62, 26.67], [7.53, 10.61, 25.32], [8.71, 8.25, 25.38], [9.29, 1.12, 25.35], [10.48, 10.63, 24.01], [8.11, 0.55, 22.7], [5.73, 11.13, 22.68], [8.12, 9.39, 22.73], [10.53, 10.69, 21.39]], "relaxed_positions_A": [[1.98, 11.85, 6.95], [0.0, 1.97, 8.05], [1.98, 11.85, 9.24], [1.98, 1.97, 10.49], [11.86, 11.86, 11.68], [1.98, 1.98, 12.8], [0.0, 1.98, 14.05], [1.94, 0.02, 15.12], [11.8, 1.9, 16.39], [11.82, 11.8, 17.72], [1.99, 1.91, 18.43], [2.47, 3.91, 20.57], [1.98, 3.95, 6.95], [0.0, 5.93, 8.05], [1.98, 3.95, 9.24], [1.98, 5.93, 10.49], [11.86, 3.95, 11.68], [1.98, 5.93, 12.8], [0.0, 5.93, 14.05], [1.94, 3.93, 15.18], [11.74, 5.95, 16.36], [11.76, 3.94, 17.54], [1.93, 5.9, 18.38], [3.78, 7.68, 19.67], [1.98, 7.9, 6.95], [0.0, 9.88, 8.05], [1.98, 7.9, 9.24], [1.98, 9.88, 10.49], [11.86, 7.9, 11.68], [1.98, 9.88, 12.8], [0.0, 9.88, 14.05], [1.94, 7.89, 15.13], [0.06, 9.85, 16.38], [11.82, 7.88, 17.71], [1.87, 9.84, 18.78], [4.06, 9.8, 20.67], [5.93, 11.85, 6.95], [3.96, 1.97, 8.05], [5.93, 11.85, 9.24], [5.93, 1.97, 10.49], [3.95, 11.86, 11.68], [5.93, 1.98, 12.8], [3.95, 1.98, 14.05], [5.98, 0.03, 15.14], [4.02, 1.96, 16.36], [4.0, 0.01, 19.61], [5.94, 1.9, 18.68], [7.34, 5.85, 20.71], [5.93, 3.95, 6.95], [3.96, 5.93, 8.05], [5.93, 3.95, 9.24], [5.93, 5.93, 10.49], [3.95, 3.95, 11.68], [5.93, 5.93, 12.8], [3.95, 5.93, 14.05], [5.95, 3.95, 15.13], [3.93, 5.91, 16.32], [3.97, 3.91, 17.7], [5.78, 6.01, 18.45], [7.88, 7.96, 19.76], [5.93, 7.9, 6.95], [3.96, 9.88, 8.05], [5.93, 7.9, 9.24], [5.93, 9.88, 10.49], [3.95, 7.9, 11.68], [5.93, 9.88, 12.8], [3.95, 9.88, 14.05], [5.93, 7.9, 15.07], [3.97, 11.62, 17.26], [3.91, 8.12, 17.29], [5.98, 9.85, 18.54], [8.21, 11.51, 20.18], [9.88, 11.85, 6.95], [7.91, 1.97, 8.05], [9.88, 11.85, 9.24], [9.89, 1.97, 10.49], [7.91, 11.86, 11.68], [9.88, 1.98, 12.8], [7.91, 1.98, 14.05], [9.87, 0.0, 15.24], [7.96, 2.19, 16.53], [7.92, 0.07, 17.68], [9.96, 1.92, 18.89], [0.11, 3.98, 19.99], [9.88, 3.95, 6.95], [7.91, 5.93, 8.05], [9.88, 3.95, 9.24], [9.89, 5.93, 10.49], [7.91, 3.95, 11.68], [9.88, 5.93, 12.8], [7.91, 5.93, 14.05], [9.9, 3.95, 15.12], [8.01, 5.23, 16.87], [7.87, 4.01, 19.01], [9.98, 6.02, 19.1], [11.6, 8.44, 20.52], [9.88, 7.9, 6.95], [7.91, 9.88, 8.05], [9.88, 7.9, 9.24], [9.89, 9.88, 10.49], [7.91, 7.9, 11.68], [9.88, 9.88, 12.8], [7.91, 9.88, 14.05], [9.88, 7.91, 15.17], [7.85, 9.86, 16.35], [7.86, 7.66, 17.35], [9.8, 9.78, 18.45], [0.32, 1.64, 20.77], [3.43, 10.09, 33.02], [0.95, 8.85, 33.02], [3.38, 7.1, 33.4], [5.75, 8.28, 32.05], [2.79, 8.28, 30.66], [3.97, 5.92, 30.66], [4.56, 10.66, 30.53], [5.75, 8.29, 29.36], [3.38, 10.06, 28.02], [1.01, 8.88, 28.02], [3.38, 7.1, 28.02], [5.77, 8.29, 26.72], [2.8, 8.26, 25.41], [3.98, 5.92, 25.42], [4.62, 10.68, 25.45], [5.77, 8.29, 24.1], [3.43, 10.0, 23.05], [1.03, 8.85, 22.81], [3.4, 7.03, 22.74], [5.82, 7.98, 21.35], [5.8, 5.35, 33.02], [3.33, 4.11, 33.02], [5.75, 2.35, 33.4], [8.12, 3.54, 32.05], [5.16, 3.54, 30.66], [6.34, 1.17, 30.66], [6.94, 5.92, 30.53], [8.12, 3.54, 29.36], [5.75, 5.32, 28.02], [3.38, 4.14, 28.02], [5.75, 2.36, 28.02], [8.13, 3.51, 26.72], [5.16, 3.51, 25.38], [6.34, 1.18, 25.32], [6.92, 5.89, 25.46], [8.08, 3.51, 24.12], [5.81, 5.32, 22.83], [3.38, 4.13, 22.95], [5.69, 2.34, 22.6], [8.07, 3.53, 21.5], [10.55, 7.72, 33.02], [8.07, 6.48, 33.02], [10.49, 4.73, 33.4], [1.01, 5.91, 32.05], [9.9, 5.91, 30.66], [11.08, 3.55, 30.66], [11.68, 8.29, 30.53], [1.01, 5.92, 29.36], [10.49, 7.69, 28.02], [8.12, 6.51, 28.02], [10.49, 4.73, 28.02], [0.99, 5.93, 26.72], [9.92, 5.91, 25.42], [11.05, 3.54, 25.42], [11.68, 8.3, 25.41], [1.01, 5.93, 24.11], [10.55, 7.69, 22.83], [8.17, 6.48, 23.01], [10.46, 4.74, 22.75], [0.94, 6.03, 21.43], [1.06, 2.98, 33.02], [10.44, 1.74, 33.02], [1.0, 11.84, 33.4], [3.38, 1.17, 32.05], [0.41, 1.17, 30.66], [1.6, 10.66, 30.66], [2.19, 3.54, 30.53], [3.38, 1.17, 29.36], [1.01, 2.95, 28.02], [10.5, 1.76, 28.02], [1.01, 11.84, 28.02], [3.38, 1.18, 26.71], [0.41, 1.17, 25.4], [1.6, 10.66, 25.47], [2.18, 3.54, 25.46], [3.38, 1.17, 24.08], [0.96, 3.07, 22.9], [10.49, 1.76, 22.82], [1.07, 11.72, 22.86], [2.98, 1.45, 21.43], [8.18, 0.61, 33.02], [5.7, 11.22, 33.02], [8.12, 9.47, 33.4], [10.49, 10.66, 32.05], [7.53, 10.65, 30.66], [8.71, 8.29, 30.66], [9.31, 1.17, 30.53], [10.49, 10.66, 29.36], [8.12, 0.58, 28.02], [5.75, 11.25, 28.02], [8.12, 9.47, 28.02], [10.48, 10.66, 26.7], [7.54, 10.65, 25.32], [8.71, 8.3, 25.41], [9.29, 1.15, 25.37], [10.48, 10.66, 24.04], [8.14, 0.62, 22.65], [5.74, 11.17, 22.5], [8.15, 9.43, 22.72], [10.57, 10.87, 21.38]], "largest_force_eV_per_A": 0.078}, "notes_on_the_results": {"warnings": ["The joined cell has rearranged, moving an atom of Si in YSi₂ by 2.1 Å, and another search could end elsewhere."]}, "run_times": ["structure search with the learned potential PET-MAD and D3 (208 atoms): 515 s on 16 vCPUs (AMD EPYC).", "r²SCAN+rVV10 relaxation of a slab in our DFT code, 6 runs (100 to 208 atoms): 131 to 2,645 s each on 16 vCPUs (Intel Xeon).", "r²SCAN+rVV10 single point of a slab in our DFT code, 2 runs (208 atoms): 401 to 544 s each on 60 vCPUs (AMD EPYC, Intel Xeon).", "r²SCAN+rVV10 single point of a slab in our DFT code, 3 runs (100 to 108 atoms): 87 to 266 s each on 16 vCPUs (Intel Xeon)."]}